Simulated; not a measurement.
{"formula": "K3NpO4(OH)2·2H2O", "space_group": "P2_1/c", "property": "band gap", "method": {"name": "HSE06, without phonons or spin–orbit coupling, but for the values that name the coupling", "program": "dft", "known_error": "In our three tests on gaps that end in an empty f level, HSE06 without spin–orbit coupling lay 0 to 1.1 eV above the measured optical gap."}, "notes": ["The change that spin–orbit coupling makes to the gap is from HSE06 made self-consistent with it.", "Coordinates of k are in the reciprocal axes of the conventional cell."], "structure": {"cell": {"a": 7.8, "b": 8.35, "c": 7.712, "beta": 119.4}, "sites": [["K", "2a", 0, 0, 0], ["K", "4e", 0.4133, 0.1943, 0.4595], ["Np", "2c", 0, 0, 0.5], ["O", "4e", 0.1347, 0.1954, 0.5793], ["O", "4e", 0.1714, 0.5657, 0.903], ["O", "4e", 0.224, 0.6048, 0.3206], ["O", "4e", 0.4467, 0.5025, 0.6879], ["H", "4e", 0.1916, 0.7155, 0.3328], ["H", "4e", 0.3634, 0.5406, 0.5479], ["H", "4e", 0.4306, 0.5378, 0.3032]], "relaxed_in": "r²SCAN", "starting_structure": "a calculated one from the Materials Project"}, "values": {"band_gap_eV": 3.71, "gap_type": "direct", "valence_top_at": "zone-boundary point k = (0.5, 0, 0)", "conduction_bottom_at": "zone-boundary point k = (0.5, 0, 0)", "least_direct_gap_eV": 3.71, "band_gap_with_spin_orbit_eV": 3.32, "least_direct_gap_with_spin_orbit_eV": 3.32}, "ground_state": {"method": "r²SCAN", "program": "dft", "energy_above_hull_meV_per_atom": 0, "band_gap_eV": 1.81, "band_gap_with_spin_orbit_eV": 1.49, "magnetic_order": "none"}, "notes_on_the_results": {"notes": ["The conduction bands are as low at the zone-boundary point k = (0.5, 0.5, −0.5), to within 0.01 eV."]}, "run_times": {"this_property": ["HSE06 single point with band energies, 2 runs (36 atoms): 1.9 min (12 k-points, bands at 1 k-point) and 4.8 min (3×3×3 k-mesh, bands at 7 k-points) on 16 vCPUs (AMD EPYC).", "HSE06+SOC single point with band energies (36 atoms, 12 k-points, bands at 1 k-point): 11 min on 32 vCPUs (AMD EPYC).", "Together these used 7.8 vCPU-hours."]}}